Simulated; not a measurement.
{"formula": "Mg2ZnSe2S", "space_group": "Cmc2_1", "property": "refractive index and optical absorption", "method": {"name": "r²SCAN by independent particles, moved to HSE06's gap, without excitons, local fields, phonons or spin–orbit coupling", "program": "dft", "known_error": "In our tests on 54 crystals with direct gaps over 1.2 eV, it missed the refractive index measured below the gap by 3% on average, while Abbe numbers were about a quarter too high, and absorption near the edge was often only half the measured."}, "notes": ["The onsets share the error of HSE06's gap. In our tests on 150 semiconductors to which it gave 1 to 4 eV, HSE06 missed the measured gap by 0.3 eV on average, and was up to about 1 eV too narrow in ionic ones.", "The remaining notes are on the crystal's structure and ground state.", "The gap in r²SCAN is typically 20 to 30% too narrow, by our tests."], "caution": "Some of these results are doubtful; see the notes after them.", "values": {"refractive_index_at_long_wavelengths": 2.16, "electronic_permittivity": 4.65, "refractive_index_at_589_nm": 2.24, "refractive_index_at_589_nm_by_polarisation": {"along a": 2.24, "along b": 2.23, "along c": 2.25}, "birefringence_at_long_wavelengths": 0.018, "birefringence_at_589_nm": 0.022, "abbe_number": 18, "onset_of_direct_absorption_at_1_per_μm_eV": 3.6, "onset_above_band_gap_eV": 0.06, "onset_of_direct_absorption_at_10_per_μm_eV": 4.71, "direct_absorption_at_589_nm_per_μm": 0, "efficiency_of_an_ideal_solar_cell_0.5_μm_thick_by_direct_absorption_percent": 0.9}, "structure": {"cell": {"a": 12.333, "b": 7.062, "c": 6.575}, "sites": [["Mg", "8b", 0.1597, 0.1745, 0], ["Zn", "4a", 0, 0.3481, 0.4815], ["Se", "8b", 0.1596, 0.1751, 0.6086], ["S", "4a", 0, 0.3474, 0.1233]], "relaxed_in": "r²SCAN", "starting_structure": "a calculated one from the Alexandria database"}, "ground_state": {"method": "r²SCAN", "program": "dft", "energy_above_hull_meV_per_atom": 30, "magnetic_order": "none"}, "notes_on_the_results": {"notes": ["Every transition is moved up by 0.41 eV, which makes the least direct gap 3.54 eV, as in HSE06. That is also its band gap.", "The transition across r²SCAN's least direct gap, at Γ, is allowed: its Kane energy 2|p|²/m is 4.3 eV, as a mean over polarisations (0.00 along a, 0.00 along b and 13 along c). Another strong transition lies only 0.07 eV higher, and isn't counted.", "The polarisations' onsets lie close together: their spread, from where one reaches 1 per μm to where all do, is 0.08 eV.", "Up to 11 eV, the mean ε₂, smoothed, has peaks of 9.8 at 6.3 eV and 7.6 at 8.2 eV.", "Spin–orbit coupling, which is left out, narrows the band gap by 0.07 eV, and may move the onsets by as much."]}, "run_times": {"this_property": ["HSE06 single point (12 atoms, 3×3×3 k-mesh): 23 s on 16 vCPUs (AMD EPYC).", "r²SCAN single point with independent-particle optics, 2 runs (12 atoms, 72 k-points): 11 s (1 k-point for the optics, 24 empty bands) and 3.2 min (53 empty bands) on 4 vCPUs (AMD EPYC).", "Together these used 20 vCPU-minutes."]}}